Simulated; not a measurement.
{"formula": "Pt5Al2Ge", "space_group": "Pbam", "property": "optical response and colour of a metal", "method": {"name": "r²SCAN", "program": "dft", "known_error": "In our tests on 21 metals, its reflectance near 633 nm missed the measured one by 4 percentage points in the median, but by 19 to 28 in copper, TiN and AuAl₂, and in an earlier test by 38 in VN."}, "notes": ["The spectrum is that of independent particles, without local fields or spin–orbit coupling. The free electrons' damping isn't calculated, but taken as 0.1 eV. The transitions between bands are smeared by 0.1 eV, and their lifetimes, which would smooth peaks and dips, are left out.", "A reflectance is a flat surface's at normal incidence, and the colour is that of its mirror reflection in daylight. They and ε are means over polarisations. The film is free-standing and has that mean ε, and the sunlight is AM1.5G. The sphere is far smaller than the wavelength, and a value for a range is a mean over photon energy.", "The lowest plasmon is taken as the first energy at which ε₁ rises through zero with an ε₂ under 2, or under 5 if that zero is sharp. The strongest peak of energy loss can lie far higher. Over 8 eV ε₁ often grazes zero, so the plasmon can be many eV wide, and another zero could have counted. Its energy hasn't been tested against measurement."], "structure": {"cell": {"a": 5.587, "b": 10.779, "c": 3.945}, "sites": [["Pt", "2a", 0, 0, 0], ["Pt", "4g", 0.0715, 0.2723, 0], ["Pt", "4h", 0.2099, 0.6032, 0.5], ["Al", "4h", 0.1608, 0.8524, 0.5], ["Ge", "2c", 0, 0.5, 0]], "relaxed_in": "r²SCAN", "starting_structure": "a calculated one from the Alexandria database"}, "values": {"unscreened_plasma_energy_of_free_electrons_eV": 4.24, "least_unscreened_plasma_energy_over_polarisations_eV": 3.88, "polarisation_of_plasmon_and_onset": "along b", "lowest_plasmon_eV": 20.21, "interband_onset_eV": null, "reflectance_percent": {"450 nm": 50, "550 nm": 55, "633 nm": 56, "650 nm": 57}, "permittivity_at_633_nm": {"ε1": -1.6, "ε2": 21}, "interband_ε2": {"0.5 eV": 49, "0.75 eV": 37, "1 eV": 29, "1.25 eV": 31, "1.5 eV": 30, "2 eV": 21, "3 eV": 14, "5 eV": 7.7}, "plasmonic_quality_−ε1/ε2_at_633_nm": 0.07, "colour_CIELAB": {"L*": 79, "a*": 1, "b*": 4, "C*": 4}, "sunlight_absorbed_by_an_opaque_piece_percent": 42, "daylight_through_a_10_nm_film_percent": 23, "width_of_hyperbolic_range_eV": 0.0, "absorption_of_a_small_sphere_in_water_um2_per_um3": {"400 to 700 nm": 15, "700 to 1350 nm": 4.7}, "mean_interband_ε2_from_800_to_2500_nm": 34}, "ground_state": {"method": "r²SCAN", "program": "dft", "energy_above_hull_meV_per_atom": 95, "magnetic_order": "none"}, "notes_on_the_results": {"notes": ["The free electrons' plasma energy is 4.24 eV (3.9 along a, 4.9 along b and 3.9 along c). The plasmon is given for light polarised along b, where the crystal conducts best. That polarisation's ε₁ first rises through zero at 4.11 eV, but with an ε₂ of 7.9 that is too damped to count as a plasmon. The lowest zero that is sharp, or has little loss, is the plasmon at 20.21 eV.", "For light polarised along b, the ε₂ of the transitions between bands is already over 1 at 0.3 eV, the lowest energy that is looked at, so no onset is given. A clear window, in which it stays under 1 just above the plasmon, is looked for only where the plasmon lies under 5 eV.", "At 633 nm, by axis, ε is 3.4 + 19i along a, −7.2 + 22i along b and −0.94 + 23i along c. Depending on the polarisation, it reflects 50% along a, 62% along b and 56% along c, a contrast of 12 points.", "The absorption of a small sphere of it in water has no strong, clear peak between 0.5 and 5 eV, but rises to 52 μm² per μm³ by 5 eV. The sphere's plasmon needs ε₁ near −3.5 and a small ε₂.", "From 1.02 eV to 2.88 eV, ε₁ is negative for one polarisation and positive for another, and that is the widest of several such stretches. But to count as hyperbolic it has to be larger in size than ε₂ in both, and no such range is 0.05 eV wide. Within that stretch it comes nearest at 1.10 eV, where ε is 4.3 + 26i along a, −8.0 + 34i along b and 6.9 + 27i along c."]}, "run_times": {"this_property": ["r²SCAN single point with independent-particle optics (16 atoms, 240 k-points, 120-point k-mesh for the optics, 235 bands, k·p interpolation between the k-points): 5.8 min on 4 vCPUs (Intel Xeon)."]}}